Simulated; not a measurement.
{"formula": "NaTl4Np3O12", "space_group": "Im-3m", "property": "relaxed structure and formation energy", "method": {"name": "r²SCAN", "program": "dft", "known_error": "On compounds of Pa to Cm in our tests, with or without rVV10, it missed over 50 measured formation enthalpies by 0.07 to 0.08 eV per atom and 147 volumes by 2.2% on average."}, "notes": ["A learned potential took the relaxation's first steps, and DFT finished it. No distortion of lower symmetry was looked for, except any that an order of spins or orbitals brings, so the crystal may be unstable against one.", "The values with spin–orbit coupling rest on a further run, with no atom moved and the spins started along c. All the others leave it out. With Pa to Cm we haven't tested the coupling's effect on the formation energy against measurement, and it can differ much between functionals and between programs.", "The hull is built from a list of measured and predicted phases of these elements, in the same method. Most of those were relaxed by a learned potential and then loosely by DFT, which in a few left the potential's cell as it was.", "In our tests the cohesive energies of Th to Cm missed by up to 1 eV per atom.", "Without spin–orbit coupling, which lowers free atoms of Tl, Pb, Bi and Po, the cohesive energy is too high.", "The states at the Fermi level are averaged over about 0.1 eV.", "A label such as O1 counts that element's sites, in the structure's order.", "The formation energy is relative to bcc Na, hcp Tl, α-Np and O₂ molecules.", "Our list of phases has no other structure of this formula, so none was compared.", "A partly filled 5f shell has several states in r²SCAN, and a calculation can end in one that is up to 0.1 eV per atom above the lowest, with another gap and another ranking of the magnetic orders.", "The moments on neptunium are the spins alone, without the orbital moment, which opposes the spin and is usually as large or larger. The real moments on neptunium, and their order, may be quite different, or they may vanish.", "Neptunium has no stable isotope, so this crystal is radioactive.", "r²SCAN can give a metal moments that are too large, or that the real one lacks, and can choose the wrong order."], "caution": "Some of these results are doubtful; see the notes after them.", "structure": {"cell": {"a": 8.638}, "sites": [["Na", "2a", 0, 0, 0], ["Tl", "8c", 0.25, 0.25, 0.25], ["Np", "6b", 0, 0.5, 0.5], ["O", "12d", 0.25, 0, 0.5], ["O", "12e", 0.2841, 0, 0]], "relaxed_in": "r²SCAN", "before_relaxation": {"source": "a calculated one from the Alexandria database", "space_group": "Im-3m", "cell": {"a": 8.729}, "sites": [["Na", "2a", 0, 0, 0], ["Tl", "8c", 0.25, 0.25, 0.25], ["Np", "6b", 0, 0.5, 0.5], ["O", "12d", 0.25, 0, 0.5], ["O", "12e", 0.2836, 0, 0]]}}, "values": {"formation_energy_eV_per_atom": -2.274, "energy_above_hull_meV_per_atom": 16, "cohesive_energy_eV_per_atom": 5.1, "band_gap_eV": 0.0, "states_at_fermi_level_per_eV_per_atom": 0.72, "unenhanced_sommerfeld_coefficient_mJ_per_K2_per_mol_of_atoms": 1.69, "density_g_per_cm3": 8.98, "volume_Å3_per_atom": 16.11, "magnetic_order": "antiferromagnetic", "kind_of_order_is_decided_in_this_method": false, "net_moment_μB_per_formula_unit": 0.0, "formation_energy_with_spin_orbit_eV_per_atom": -2.275, "band_gap_with_spin_orbit_eV": 0.0, "states_at_fermi_level_with_spin_orbit_per_eV_per_atom": 0.7, "dimensions_of_bonding": 3, "is_polar": false, "nearest_neighbours_Å": {"Np–O": 1.87, "Na–O": 2.45, "Tl–O": 3.05}, "neighbours": {"Na": "6 O at 2.45 Å [NaO₆ octahedron]", "Tl": "12 O (6 at 3.05 and 6 at 3.07 Å) [TlO₁₂ cuboctahedron]", "Np": "6 O (2 at 1.87 and 4 at 2.16 Å, the nearest two 180° apart) [NpO₆ octahedron, uneven bonds]", "O1": "2 Np at 2.16 Å (180° apart) and 4 Tl at 3.05 Å", "O2": "1 Np at 1.87 Å, 1 Na at 2.45 Å and 4 Tl at 3.07 Å"}, "shortest_distances_of_other_pairs_Å": {"Na–Tl": 3.74, "Tl–Np": 3.74}, "lowest_mixture_of_other_formulas": [{"formula": "Tl2NpO4", "space_group": "I4/mmm", "share_of_atoms": 0.525, "formation_energy_eV_per_atom": -2.129, "structure_is_by_analogy": true}, {"formula": "Na2Np2O7", "space_group": "C2/m", "share_of_atoms": 0.275, "formation_energy_eV_per_atom": -2.841, "structure_is_by_analogy": true}, {"formula": "Tl2Np2O7", "space_group": "Imma", "share_of_atoms": 0.138, "formation_energy_eV_per_atom": -2.484, "structure_is_by_analogy": true}, {"formula": "Tl2O3", "space_group": "Ia-3", "share_of_atoms": 0.062, "formation_energy_eV_per_atom": -0.783, "structure_is_from": "the Materials Project"}], "energy_above_that_mixture_meV_per_atom": 16}, "notes_on_the_results": {"notes": ["Through its 6 O, Na shares faces with 8 Tl, and corners with 6 Np. Through its 12 O, Tl shares faces with 2 Na, 6 Tl and 6 Np, and corners with 12 Tl. Through its 6 O, Np shares faces with 8 Tl, and corners with 2 Na and 4 Np (Np–O–Np 180°).", "The relaxed crystal is itself among the listed phases, one from Alexandria.", "The magnetic order is undecided, since the lowest states are too close to rank with confidence.", "Any gap is under 0.05 eV. Its Fermi level lies less than 0.1 eV above a gap of about 0.4 eV, with 4 electrons between them for every 40 atoms, and less than 0.1 eV below a gap of about 1.2 eV, with 2 holes between them for every 40 atoms. r²SCAN puts the filled 5f levels of neptunium too high and the empty ones too low, which can close a gap. Such salts are usually insulators, so the real crystal may well have a gap."]}, "run_times": {"relaxation_and_ground_state": ["The learned potential PET-OMat, first guess at the structure, which DFT may not use (20 atoms): 7 s on 4 vCPUs (Intel Xeon).", "r²SCAN single point, 11 runs (20 atoms): from 11 s (5×5×5 k-mesh, light settings) to 81 s (4×4×4 k-mesh, spin-polarised, light settings) on 4 vCPUs, summing to 6.8 min.", "r²SCAN single point, 22 runs (spin-polarised): from 9 s (40 atoms, 32 k-points, light settings) to 3.0 min (40 atoms, 54 k-points, light settings) on 16 vCPUs, summing to 17 min.", "r²SCAN relaxation (20 atoms, 5×5×5 k-mesh, spin-polarised, 4 steps): 22 s on 16 vCPUs (AMD EPYC).", "r²SCAN single point with band energies (40 atoms, 128 k-points, bands at 36 k-points, spin-polarised): 45 s on 16 vCPUs (AMD EPYC).", "r²SCAN single point with density of states (40 atoms, 32 k-points, 256-point k-mesh for the density of states, spin-polarised): 48 s on 16 vCPUs (Intel Xeon).", "r²SCAN+SOC single point with density of states (40 atoms, 32 k-points, 256-point k-mesh for the density of states): 16 min on 16 vCPUs (AMD EPYC).", "Together these used 9.9 vCPU-hours."]}}